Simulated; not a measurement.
{"formula": "MnPt6Sn", "space_group": "P4/mmm", "property": "magnetocrystalline anisotropy and orbital moments", "method": {"name": "r²SCAN with spin–orbit coupling, in the projected form, by second variation, summed by tetrahedra", "program": "dft", "known_error": "On 20 ferromagnetic metals in our tests, given their measured structures and orders, it had the measured easy direction for 16 and the anisotropy constant within a factor of two for 10, but another order can reverse its sign. r²SCAN has no unique form for spins that can tilt. On 60 random magnets with small cells, in the DFT code but with smearing, older PAW data and coarser k-meshes, the spin–orbit part in its multicollinear form, which we trust less, differed from the projected form's by a median of 21%, and had the other sign for 6. In the projected form, second variation came within 10% of self-consistent runs for 56 of the 58 of those that had both."}, "notes": ["The anisotropy field is 2K/M, the magnetic hardness is √(K/μ₀M²), and the bound on the energy product is for a coercivity as large as that field.", "With so heavy an element, second variation can be a third off a self-consistent result.", "The anisotropy is for 0 K, and includes the dipolar energy. We haven't tested the orbital moments against measurements.", "An element's sites are numbered as they come in the structure.", "The remaining notes are on the crystal's structure and ground state.", "r²SCAN can give a metal moments that are too large, or that the real one lacks, and can choose the wrong order."], "values": {"anisotropy_constant_MJ_per_m3": 2.11, "anisotropy_energy_meV_per_magnetic_atom": 1.6, "easy_axis": "c", "direction_is_clear_of_the_k_point_error": true, "anisotropy_field_T": 11, "magnetic_hardness_parameter": 3.46, "bound_on_the_energy_product_kJ_per_m3": 44, "spin_magnetisation_T": 0.47, "orbital_moments_μB": {"spins along c": {"Mn": 0.028, "Pt1": 0.021, "Pt2": 0.003, "Pt3": 0.021, "Sn": -0.003}, "spins along a": {"Mn": 0.029, "Pt1": 0.013, "Pt2": 0.015, "Pt3": 0.015, "Sn": -0.002}}}, "structure": {"cell": {"a": 3.968, "c": 7.953}, "sites": [["Mn", "1a", 0, 0, 0], ["Pt", "1c", 0.5, 0.5, 0], ["Pt", "1d", 0.5, 0.5, 0.5], ["Pt", "4i", 0, 0.5, 0.242], ["Sn", "1b", 0, 0, 0.5]], "relaxed_in": "r²SCAN", "starting_structure": "a calculated one from the Alexandria database"}, "ground_state": {"method": "r²SCAN", "program": "dft", "energy_above_hull_meV_per_atom": 12, "magnetic_order": "ferromagnetic"}, "notes_on_the_results": {"notes": ["Spin–orbit coupling is added to the collinear state by second variation. In r²SCAN the spin moments within atomic spheres are Mn 4.14, Pt1 0.22, Pt2 0.10, Pt3 0.17 μB.", "The easy axis is c. Spins at right angles to it, along a, cost 1.65 meV per magnetic atom more, so K = 2.11 MJ/m³, to within about 0.18 from the k-points and how they are summed.", "In meV per magnetic atom, the energy along a less that along c is made of +1.82 from spin–orbit coupling in second variation with smearing, −0.12 from removing the smearing and −0.06 from the dipolar fields between the atoms (without a sample's shape). Half the change in each element's spin–orbit energy is Mn +0.04, Pt +1.46, Sn −0.06. That splits what two elements cause together equally between them, and would add up to the first part if second order were exact.", "Orbital moments are means over a site's atoms, projected on orthogonalised (Löwdin) atomic orbitals, in second variation, and positive where parallel to the atom's spin.", "The dipolar part is summed over the spin density of the run without spin–orbit coupling. It leaves out each atom's field on itself, taking an atom to be all the points that lie nearest to it.", "In its projected form, r²SCAN sees the spin density only along the direction that is being tested, so a tilt of the spins away from that direction has no exchange field.", "The finest k-mesh has 11,664 points. The directions' energies are summed on it by tetrahedra, which have no smearing but converge more slowly with the k-mesh. The density, the spin and orbital moments and the elements' shares have a Gaussian smearing of 0.1 eV. The PAW data and the cutoff, of 627 eV, are the defaults of the DFT code."]}, "run_times": {"this_property": ["r²SCAN single point (8 atoms, 432 k-points, spin-polarised): 38 s on 4 vCPUs (Intel Xeon).", "NumPy and SciPy, dipolar sum over the spin density: 6 s on 4 vCPUs (Intel Xeon).", "r²SCAN single point with force-theorem magnetic anisotropy, continued from the converged state, 2 runs (8 atoms, 432 k-points, spin-polarised): 5.2 min (3,456-point k-mesh for the non-self-consistent bands) and 11 min (11,664-point k-mesh for the non-self-consistent bands) on 4 vCPUs (Intel Xeon).", "Together these used 70 vCPU-minutes."]}}